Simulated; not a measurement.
{"formula": "Li3CuI4", "space_group": "I-42m", "property": "relaxed structure and formation energy", "method": {"name": "r²SCAN+rVV10", "program": "our DFT code"}, "notes": ["A learned potential took the relaxation's first steps, and DFT finished it. No distortion of lower symmetry was looked for, except any that an order of spins or orbitals brings, so the crystal may be unstable against one.", "The values with spin–orbit coupling rest on a further run, with no atom moved. All the others leave it out. In our tests on six compounds, our DFT code and VASP differed by 0.01 eV per atom on average in the coupling's effect on the formation energy.", "The hull is built from a list of measured and predicted phases of these elements, in the same method. Most of those were relaxed by a learned potential and then loosely by DFT, which in a few left the potential's cell as it was.", "In our tests the cohesive energies of 22 transition metals missed by 0.4 eV per atom on average, and a compound carries its elements' errors in proportion.", "A label such as Li1 counts that element's sites, in the structure's order.", "The formation energy is relative to bcc Li, fcc Cu and solid I₂.", "Our list of phases has no other structure of this formula, so none was compared.", "r²SCAN binds monovalent Cu in halides too weakly against divalent Cu and the metal, by 0.3 to 0.5 eV for each Cu atom in our tests against measurement. So it makes the real CuCl, CuBr and CuI unstable, and halides with less Cu too stable.", "r²SCAN+rVV10 puts Cu's and Ag's filled d levels too high, so such a compound's gap is typically 1 to 2 eV too narrow, and can close.", "With spin–orbit coupling a gap in r²SCAN+rVV10 is usually too narrow, so it needn't be nearer the real one than the gap without."], "values": {"formation_energy_eV_per_atom": -1.052, "energy_above_hull_meV_per_atom": 20, "cohesive_energy_eV_per_atom": 2.9, "band_gap_eV": 3.37, "gap_is_direct": true, "least_direct_gap_eV": 3.37, "density_g_per_cm3": 4.03, "volume_Å3_per_atom": 30.5, "magnetic_order": "none", "formation_energy_with_spin_orbit_eV_per_atom": -1.037, "band_gap_with_spin_orbit_eV": 3.26, "least_direct_gap_with_spin_orbit_eV": 3.26, "dimensions_of_bonding": 3, "is_polar": false, "nearest_neighbours_Å": {"Cu–I": 2.62, "Li–I": 2.73}, "neighbours": {"Li1": "4 I at 2.75 Å [LiI₄ tetrahedron]", "Li2": "4 I at 2.73 Å [LiI₄ tetrahedron]", "Cu": "4 I at 2.62 Å [CuI₄ tetrahedron]", "I": "1 Cu at 2.62 Å and 3 Li (2 at 2.73 and 1 at 2.75 Å)"}, "lowest_mixture_of_other_formulas": [{"formula": "LiI", "space_group": "Fm-3m", "share_of_atoms": 0.75, "formation_energy_eV_per_atom": -1.365, "structure_is_from": "the Materials Project"}, {"formula": "Cu4I5", "space_group": "I-4", "share_of_atoms": 0.225, "formation_energy_eV_per_atom": -0.215, "structure_is_from": "OQMD"}, {"formula": "Cu", "share_of_atoms": 0.025}], "energy_above_that_mixture_meV_per_atom": 20}, "structure": {"cell": {"a": 6.257, "c": 12.467}, "sites": [["Li", "2a", 0, 0, 0], ["Li", "4d", 0, 0.5, 0.25], ["Cu", "2b", 0, 0, 0.5], ["I", "8i", 0.2411, 0.2411, 0.3786]], "relaxed_in": "r²SCAN+rVV10", "before_relaxation": {"source": "a calculated one from the Alexandria database", "space_group": "I-42m", "cell": {"a": 6.35, "c": 12.669}, "sites": [["Li", "2a", 0, 0, 0], ["Li", "4d", 0, 0.5, 0.25], ["Cu", "2b", 0, 0, 0.5], ["I", "8i", 0.2403, 0.2403, 0.3789]]}}, "notes_on_the_results": {"notes": ["Through its 4 I, each Li shares corners with 8 Li (Li–I–Li 107 to 108°) and 4 Cu. Through its 4 I, Cu shares corners with 12 Li.", "The relaxed crystal is itself among the listed phases, one from Alexandria.", "No moments survive from a start with parallel spins.", "The band gap is direct, at Γ."], "on_the_method": {"known_error": "On compounds with a large volume per atom in our tests, it missed measured formation enthalpies by 0.06 eV per atom and volumes by 1.7% on average. Its competing phases and elements may have used any of our builds. Put on one zero, their energies agreed within 0.13 meV per atom in nine of ten, but about one magnetic run in fifty ended in another state."}}, "run_times": {"relaxation_and_ground_state": ["The learned potential PET-MAD, first guess at the structure, which DFT may not use (8 atoms): 14 s on 4 vCPUs (Intel Xeon).", "Our DFT code, r²SCAN+rVV10 single point, 3 runs (8 atoms): from 11 s (36 k-points, spin-polarised) to 27 s (147 k-points) on 4 vCPUs (Intel Xeon), summing to 51 s.", "Our DFT code, r²SCAN+rVV10 relaxation (8 atoms, 36 k-points, 4 steps): 21 s on 4 vCPUs (Intel Xeon).", "Our DFT code, r²SCAN+rVV10 single point with band energies, 2 runs (8 atoms, 36 k-points): 8 s (bands at 10 k-points) and 19 s (bands at 39 k-points) on 4 vCPUs (Intel Xeon).", "Our DFT code, r²SCAN+rVV10+SOC single point with band energies, 2 runs (8 atoms, 32 k-points): 5 s (bands at 9 k-points) and 10 s (with a search for the band edges over many further k-points) on 16 vCPUs.", "Together these used 12 vCPU-minutes."]}}